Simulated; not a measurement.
{"material": "Y₃Si₅ on Cd₂SeTe(001)", "family": "semiconductors under one contact", "design": {"semiconductor": "Cd2SeTe", "face": "(001)", "contact": "Y3Si5"}, "name": "Y₃Si₅ on Cd₂SeTe(001)", "semiconductor": "Cd2SeTe", "semiconductor_face": "(001)", "contact": "Y3Si5", "contact_structure": "AlB₂ type with ordered vacancies", "contact_space_group": "P-62m", "spin": "none, so any magnetic order is left out", "terminating_element": null, "segregated_element": null, "method": "Periodic cells of alternating semiconductor and contact, each with two interfaces and its own orientation of the contact, which takes the strain. The learned potential PET-MAD chose each cell's endings and arrangement. Our DFT code then relaxed all but the semiconductor's middle in r²SCAN (PAW, 480 eV). A barrier joins r²SCAN's Fermi level to the bulk's HSE06 band edges through the electrostatic potential in that middle, with spin–orbit coupling in the valence edge. It and the interface energy are means of the cell's two interfaces. The interface energy is against the bulk semiconductor and the strained contact, whose strain energy is the learned potential's, at the chemical potentials given, which are in the middle of any range that is left free, and against the pure element for any added atoms. That with no reservoir has each cell at the potentials that favour it least, of those that the two crystals allow with the difference between the two mixed elements held as given. A relaxation has settled once its forces are under 0.12 eV/Å and the next step promises under 0.03 eV, or once they are under 0.35 eV/Å and two steps have gained under 0.03 eV.", "check_against_measurements": {"summary": "The calculated electron barriers were compared with 84 published values, for cleanly laid metals and a few silicides on 16 semiconductors, and their difference between two semiconductors under one contact was 0.42 eV off (root mean square), or 0.38 eV without two partly finished cases. Diamond, SiC, GaN and ZnO were then set aside, as their barriers had been 0.6 to 1.2 eV off in separate checks of changing the contact, and on the other eleven it was 0.30 eV off, against 0.58 eV for predicting none, with barriers that were 0.16 eV too low on average, and nearly 0.4 eV on ZnS, ZnTe and CdTe. The difference between two contacts on one III–V crystal was worse than predicting none, and so was that between two nitrides or other such compounds on Si or Ge. On Ge, counting a later comparison, six of the seven contacts that were calculated under 0.35 eV measure 0.49 to 0.60. The ordered alloys, InAs, GaSb, AlSb, AlP, BP, BAs, BeTe, CdSe, the polar faces of CdS, compound contacts on any of these but Si and Ge, hole barriers, interface energies and the effect of changing the face are unchecked.", "properties": {"electron barrier": {"bar": "missed, with an error in a change of 0.42 eV, against a bar of 0.40 and 1.50 for predicting no change, once two partly finished cases are counted", "least_change_taken_as_resolved": "0.45 eV"}}, "failed": {"a barrier's change between two contacts on one III–V crystal": "an error in a change of 0.22 eV, against a bar of 0.40 and 0.17 for predicting no change", "a barrier's change between two nitrides or other such compounds on Si or Ge": "an error in a change of 0.36 eV, against a bar of 0.40 and 0.26 for predicting no change"}}, "notes": ["every interface is clean and at 0 K; the search lets the outer 3 to 4 Å of each crystal mix, which for a reactive metal can take up most or all of the contact, as that may be only 11 Å thick", "the search is short and can miss the lowest arrangement, and the barriers have no image lowering or band bending", "the k-mesh is shifted to leave out the zone's centre, so states at a band's very edge aren't sampled; a negative barrier means that the Fermi level lies in the band, and its size is rough", "VASP supplied the band edges' small steps from the k-mesh to the true extrema, and the spin–orbit shift", "the two mixed elements' chemical potentials differ as the energies of formation of CdSe and CdTe do, or as nearly as the contact allows", "Cd₂SeTe is an ordered crystal, which stands for the alloy with equal parts", "a parent compound's calculated gap is 0.2 to 0.4 eV too narrow, so this crystal's is probably narrower than the real alloy's"], "caution": "Some of these results are doubtful; see the notes after them.", "electron_barrier_eV": -0.23, "hole_barrier_eV": 1.33, "hse06_band_gap_eV": 1.1, "interface_energy_J_per_m2": -0.34, "interface_energy_with_no_reservoir_J_per_m2": 0.39, "values_are": "means over the cells", "cells_without_a_result": 0, "barrier_standard_error_eV": 0.14, "barrier_standard_error_is": "from the 0.14 eV by which such a contact's cells usually scatter", "chemical_potentials_against_the_elements_eV": {"Cd": -0.55, "Se": -0.95, "Te": -0.55, "Y": -0.96, "Si": -0.58}, "cells": [{"contact_face": "(10-10)", "contact_strains_percent": [1.9, -4.1], "area_angstrom2": 81.0, "formula": "Cd36Se21Si32Te20Y24", "electron_barrier_eV": -0.23, "hole_barrier_eV": 1.33, "interface_energy_J_per_m2": -0.34, "rough_electron_barriers_at_the_semiconductors_upper_and_lower_faces_from_the_field_in_its_middle_eV": [-0.15, -0.32], "k_mesh": [4, 2, 1], "largest_force_eV_per_angstrom": 0.085, "relaxation_settled": true, "thickest_mixed_layer_angstrom": 2.2, "contact_atoms": 56, "contact_atoms_over_3.6_angstrom_from_the_semiconductors": 38, "structure_from_the_learned_potential": {"lattice_angstrom": [[4.5, 4.501, 0.0], [-9.0, 9.002, 0.0], [4.232, -0.445, 44.719]], "species": ["Si", "Si", "Si", "Y", "Si", "Si", "Y", "Y", "Si", "Si", "Si", "Y", "Si", "Si", "Y", "Y", "Si", "Y", "Cd", "Se", "Se", "Se", "Se", "Y", "Cd", "Cd", "Cd", "Te", "Te", "Te", "Te", "Cd", "Cd", "Cd", "Cd", "Se", "Se", "Se", "Se", "Cd", "Cd", "Cd", "Cd", "Te", "Te", "Te", "Te", "Cd", "Cd", "Cd", "Cd", "Se", "Se", "Se", "Se", "Cd", "Cd", "Cd", "Cd", "Te", "Te", "Te", "Te", "Cd", "Cd", "Cd", "Cd", "Se", "Se", "Se", "Se", "Cd", "Cd", "Cd", "Cd", "Te", "Te", "Te", "Te", "Cd", "Cd", "Cd", "Cd", "Se", "Se", "Se", "Se", "Cd", "Cd", "Y", "Cd", "Te", "Te", "Cd", "Te", "Te", "Se", "Y", "Y", "Y", "Si", "Si", "Si", "Si", "Si", "Si", "Y", "Y", "Y", "Si", "Si", "Si", "Si", "Si", "Si", "Y", "Y", "Y", "Y", "Y", "Y", "Si", "Si", "Si", "Si", "Si", "Si", "Y", "Y", "Y", "Si", "Si", "Si"], "cartesian_positions_angstrom": [[-4.89, 7.916, -20.302], [-2.119, 4.784, -19.868], [0.331, 1.314, -18.519], [-5.658, 10.29, -18.784], [0.635, 7.482, -18.641], [3.206, 4.106, -17.998], [-2.511, 7.344, -18.659], [0.429, 4.316, -18.66], [-2.625, 10.254, -17.999], [-5.37, 7.397, -17.898], [-2.094, 4.827, -17.43], [-7.755, 8.288, -16.478], [-0.488, 6.578, -16.75], [-5.678, 11.342, -16.166], [2.551, 6.555, -16.483], [-0.257, 9.389, -16.353], [1.016, 2.238, -16.417], [-4.136, 8.973, -15.764], [0.045, 4.466, -15.281], [-6.338, 8.524, -14.02], [-2.45, 4.481, -14.196], [-1.958, 8.948, -14.041], [2.358, 4.985, -14.019], [-6.774, 11.238, -13.464], [-2.222, 6.668, -12.655], [-2.229, 10.97, -12.314], [-2.34, 2.54, -12.322], [-4.725, 11.246, -11.14], [0.182, 2.304, -11.134], [-4.401, 6.732, -10.853], [-0.109, 6.758, -10.81], [-4.5, 13.523, -9.414], [-4.569, 9.072, -9.28], [0.073, 4.429, -9.238], [-4.51, 4.517, -9.128], [-2.32, 9.024, -7.802], [-6.814, 9.004, -7.847], [2.321, 4.5, -7.832], [-2.2, 4.479, -7.797], [-2.25, 6.751, -6.324], [-2.25, 11.252, -6.324], [-6.75, 11.252, -6.324], [2.25, 6.751, -6.324], [0.0, 6.751, -4.631], [-4.5, 6.751, -4.631], [-4.5, 11.252, -4.631], [0.0, 2.25, -4.631], [0.0, 9.002, -2.94], [-4.5, 9.002, -2.94], [0.0, 0.0, -2.94], [0.0, 4.501, -2.94], [-2.25, 9.002, -1.47], [-6.75, 9.002, -1.47], [2.25, 4.501, -1.47], [-2.25, 4.501, -1.47], [-2.25, 6.751, 0.0], [-2.25, 11.252, 0.0], [-6.75, 11.252, 0.0], [2.25, 6.751, 0.0], [0.0, 6.751, 1.693], [-4.5, 6.751, 1.693], [-4.5, 11.252, 1.693], [0.0, 2.25, 1.693], [0.0, 9.002, 3.384], [-4.5, 9.002, 3.384], [0.0, 0.0, 3.384], [0.0, 4.501, 3.384], [-2.25, 9.002, 4.854], [-6.75, 9.002, 4.854], [2.25, 4.501, 4.854], [-2.25, 4.501, 4.854], [-2.25, 6.751, 6.324], [-2.25, 11.252, 6.324], [-6.75, 11.252, 6.324], [2.25, 6.751, 6.324], [0.008, 6.767, 8.079], [-4.489, 6.668, 8.025], [-4.514, 11.107, 7.991], [0.004, 2.432, 8.034], [4.388, 4.521, 9.348], [-4.336, 8.867, 9.717], [-4.334, 4.486, 9.812], [-0.115, 4.623, 9.908], [-6.889, 8.648, 10.834], [2.408, 4.451, 11.146], [-2.168, 9.054, 11.332], [-2.267, 4.541, 11.444], [2.164, 1.967, 11.964], [-2.381, 6.875, 12.892], [-2.689, 11.345, 13.063], [2.92, 5.427, 13.596], [-5.037, 9.05, 13.86], [0.522, 2.867, 14.042], [-3.213, 4.846, 14.609], [-4.436, 12.663, 15.18], [-1.437, 9.774, 15.259], [1.319, 6.74, 15.229], [-6.611, 10.486, 16.164], [-3.674, 7.66, 16.241], [-0.488, 4.686, 16.191], [-2.943, 5.251, 17.784], [0.056, 2.252, 17.893], [-5.935, 8.274, 18.051], [-4.288, 9.918, 18.162], [1.727, 3.895, 17.907], [-1.305, 6.935, 17.903], [1.642, 6.84, 18.135], [-4.356, 12.805, 18.286], [-1.389, 9.861, 18.314], [-6.589, 7.606, 20.239], [-0.592, 1.638, 20.07], [-3.534, 4.646, 20.026], [-3.752, 10.439, 20.497], [2.288, 4.527, 20.097], [-0.646, 7.519, 20.076], [-6.636, 10.599, 20.09], [-0.622, 4.6, 20.081], [-3.599, 7.566, 20.091], [-4.287, 12.85, 22.142], [1.611, 6.862, 22.123], [-1.353, 9.916, 22.205], [-5.549, 8.623, 22.158], [0.123, 2.363, 22.144], [-2.916, 5.291, 22.176], [-3.722, 10.515, 23.942], [1.794, 3.964, 22.333], [-1.354, 6.967, 22.205], [-6.638, 10.609, 24.079], [-0.629, 4.586, 24.072], [-3.6, 7.575, 24.242], [-6.545, 7.677, 24.251], [-0.712, 1.497, 24.159], [-3.521, 4.679, 24.379]]}, "structure_relaxed_in_r2scan": {"lattice_angstrom": [[4.5, 4.501, 0.0], [-9.0, 9.002, 0.0], [4.224, -0.444, 44.683]], "species": ["Si", "Si", "Si", "Y", "Si", "Si", "Y", "Y", "Si", "Si", "Si", "Y", "Si", "Si", "Y", "Y", "Si", "Y", "Cd", "Se", "Se", "Se", "Se", "Y", "Cd", "Cd", "Cd", "Te", "Te", "Te", "Te", "Cd", "Cd", "Cd", "Cd", "Se", "Se", "Se", "Se", "Cd", "Cd", "Cd", "Cd", "Te", "Te", "Te", "Te", "Cd", "Cd", "Cd", "Cd", "Se", "Se", "Se", "Se", "Cd", "Cd", "Cd", "Cd", "Te", "Te", "Te", "Te", "Cd", "Cd", "Cd", "Cd", "Se", "Se", "Se", "Se", "Cd", "Cd", "Cd", "Cd", "Te", "Te", "Te", "Te", "Cd", "Cd", "Cd", "Cd", "Se", "Se", "Se", "Se", "Cd", "Cd", "Y", "Cd", "Te", "Te", "Cd", "Te", "Te", "Se", "Y", "Y", "Y", "Si", "Si", "Si", "Si", "Si", "Si", "Y", "Y", "Y", "Si", "Si", "Si", "Si", "Si", "Si", "Y", "Y", "Y", "Y", "Y", "Y", "Si", "Si", "Si", "Si", "Si", "Si", "Y", "Y", "Y", "Si", "Si", "Si"], "cartesian_positions_angstrom": [[-4.879, 7.955, -20.263], [-2.121, 4.753, -19.851], [0.337, 1.275, -18.525], [-5.678, 10.312, -18.766], [0.634, 7.457, -18.673], [3.216, 4.076, -17.969], [-2.494, 7.322, -18.675], [0.444, 4.304, -18.681], [-2.646, 10.248, -17.962], [-5.406, 7.368, -17.919], [-2.098, 4.8, -17.442], [-7.761, 8.273, -16.477], [-0.474, 6.572, -16.768], [-5.66, 11.313, -16.119], [2.572, 6.537, -16.55], [-0.243, 9.367, -16.378], [1.048, 2.225, -16.438], [-4.113, 8.936, -15.775], [0.048, 4.454, -15.307], [-6.334, 8.57, -14.011], [-2.444, 4.524, -14.166], [-1.937, 8.931, -14.02], [2.348, 5.015, -14.019], [-6.772, 11.285, -13.448], [-2.225, 6.679, -12.633], [-2.242, 10.985, -12.38], [-2.362, 2.569, -12.353], [-4.703, 11.26, -11.097], [0.154, 2.31, -11.095], [-4.432, 6.735, -10.83], [-0.101, 6.765, -10.767], [-4.495, 13.533, -9.406], [-4.572, 9.072, -9.283], [0.082, 4.432, -9.232], [-4.51, 4.528, -9.118], [-2.324, 9.024, -7.774], [-6.81, 9.006, -7.816], [2.328, 4.501, -7.799], [-2.196, 4.482, -7.769], [-2.25, 6.751, -6.324], [-2.25, 11.252, -6.324], [-6.75, 11.252, -6.324], [2.25, 6.751, -6.324], [0.0, 6.751, -4.631], [-4.5, 6.751, -4.631], [-4.5, 11.252, -4.631], [0.0, 2.25, -4.631], [0.0, 9.002, -2.94], [-4.5, 9.002, -2.94], [0.0, 0.0, -2.94], [0.0, 4.501, -2.94], [-2.25, 9.002, -1.47], [-6.75, 9.002, -1.47], [2.25, 4.501, -1.47], [-2.25, 4.501, -1.47], [-2.25, 6.751, 0.0], [-2.25, 11.252, 0.0], [-6.75, 11.252, 0.0], [2.25, 6.751, 0.0], [0.0, 6.751, 1.693], [-4.5, 6.751, 1.693], [-4.5, 11.252, 1.693], [0.0, 2.25, 1.693], [0.0, 9.002, 3.384], [-4.5, 9.002, 3.384], [0.0, 0.0, 3.384], [0.0, 4.501, 3.384], [-2.25, 9.002, 4.854], [-6.75, 9.002, 4.854], [2.25, 4.501, 4.854], [-2.25, 4.501, 4.854], [-2.25, 6.751, 6.324], [-2.25, 11.252, 6.324], [-6.75, 11.252, 6.324], [2.25, 6.751, 6.324], [0.006, 6.754, 8.065], [-4.489, 6.676, 8.002], [-4.516, 11.113, 7.968], [0.001, 2.434, 8.013], [4.383, 4.526, 9.358], [-4.355, 8.875, 9.728], [-4.342, 4.488, 9.811], [-0.118, 4.61, 9.941], [-6.898, 8.667, 10.812], [2.41, 4.444, 11.135], [-2.178, 9.082, 11.285], [-2.288, 4.569, 11.426], [2.205, 1.957, 12.021], [-2.413, 6.918, 12.927], [-2.694, 11.344, 13.046], [2.913, 5.399, 13.623], [-5.036, 9.087, 13.837], [0.508, 2.899, 14.024], [-3.21, 4.817, 14.58], [-4.409, 12.669, 15.18], [-1.411, 9.834, 15.256], [1.348, 6.736, 15.282], [-6.613, 10.503, 16.157], [-3.619, 7.648, 16.217], [-0.488, 4.702, 16.216], [-2.922, 5.257, 17.804], [0.087, 2.254, 17.949], [-5.926, 8.277, 18.022], [-4.285, 9.915, 18.167], [1.725, 3.9, 17.909], [-1.317, 6.936, 17.933], [1.636, 6.844, 18.217], [-4.352, 12.802, 18.3], [-1.381, 9.855, 18.354], [-6.601, 7.593, 20.19], [-0.59, 1.63, 20.104], [-3.533, 4.655, 20.048], [-3.745, 10.446, 20.468], [2.306, 4.514, 20.11], [-0.651, 7.552, 20.091], [-6.639, 10.597, 20.082], [-0.619, 4.606, 20.064], [-3.598, 7.557, 20.09], [-4.304, 12.862, 22.109], [1.612, 6.869, 22.058], [-1.33, 9.878, 22.168], [-5.616, 8.546, 22.126], [0.12, 2.373, 22.157], [-2.926, 5.299, 22.207], [-3.706, 10.533, 23.931], [1.793, 3.959, 22.344], [-1.345, 6.956, 22.224], [-6.63, 10.586, 24.037], [-0.634, 4.593, 24.047], [-3.612, 7.589, 24.176], [-6.547, 7.679, 24.234], [-0.742, 1.477, 24.136], [-3.532, 4.684, 24.392]]}}], "notes_on_the_results": {"notes": ["in cell 1 the two interfaces together are rich in the semiconductor's anions, as the search could choose among a face's endings and add atoms; a real contact with fewer to draw on could have another barrier", "at electron barriers under 0.14 eV the Fermi level is inside r²SCAN's own conduction band, whose electrons may hold the barrier up", "in its cell the two crystals have mixed, so the interface isn't abrupt: the barrier there is that of the mixed layer found, and not of the contact's own crystal and face, and the interface energy includes the heat of that reaction, as far as this thin cell and short search let it go", "the search could add or remove atoms at the chemical potentials given, as if from a reservoir, and the interface energy includes what that gained; had the two crystals been their only source, with pure elements left over or the alloy's proportions shifted, the same cells would give 0.39 J/m², or less if those elements reacted in turn", "along (001) this ordered alloy is a stack of pure planes, and the search tried only three of each face's four endings, so which parent compound's layer meets the contact, and a surplus of up to a plane, may come from that limit or from only a slight preference"]}, "run_times": ["structure search with the learned potential PET-MAD (133 atoms): 722 s on 16 vCPUs (AMD EPYC).", "r²SCAN relaxation in our DFT code (133 atoms): 320 s on 16 vCPUs (AMD EPYC).", "r²SCAN single point in our DFT code (133 atoms): 1,464 s on 16 vCPUs (AMD EPYC)."]}